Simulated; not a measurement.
{"formula": "MgZnSe2", "space_group": "I-42d", "property": "Pockels effect", "method": {"name": "r²SCAN perturbation theory for χ⁽²⁾, the Raman tensors and the Born charges, and r²SCAN+rVV10 finite displacements for the vibrations at Γ, in a clamped cell at 0 K and at low optical frequency", "program": "The DFT code, with our own scripts for combining those by Veithen, Gonze and Ghosez's formula", "known_error": "In our tests on ten bulk crystals with gaps over 1.5 eV in r²SCAN, a main entry was typically 16% from the measured one and 0.6 to 1.3 times it, but three or four times off against films of AlN and GaN, and other entries were rougher."}, "notes": ["r is in Voigt's notation, with x, y and z along a, b and c. Symmetry gives the entries that aren't listed, and all change sign in the inverted crystal.", "Each largest value is over all polarisations of the light and directions of the field. The field's sense, which isn't given, is the one that makes r positive, and its parts' signs follow that.", "A field E changes the refractive index n by −n³rE/2.", "The remaining notes are on the crystal's structure and ground state.", "The gap in r²SCAN+rVV10 is typically 20 to 30% too narrow, by our tests."], "structure": {"cell": {"a": 5.8, "c": 11.514}, "sites": [["Mg", "4a", 0, 0, 0], ["Zn", "4b", 0, 0, 0.5], ["Se", "8d", 0.2657, 0.25, 0.125]], "relaxed_in": "r²SCAN+rVV10", "starting_structure": "a calculated one from the Alexandria database"}, "values": {"largest_r_pm_per_V": 1.58, "largest_n3r_pm_per_V": 18.6, "largest_n3r_over_the_permittivity_along_the_field_pm_per_V": 2.37, "of_the_largest_r": {"light_polarised": "at θ = 54° from z and φ = 45° from x", "field": "at θ = 56° from z and φ = 45° from x", "electrons_part_pm_per_V": 1.69, "ions_part_pm_per_V": -0.11, "clamped_permittivity_along_the_field": 7.86, "vibrations_that_give_most": [{"frequency_cm-1": 288, "part_pm_per_V": -0.14, "kinetic_energy": "82% on Mg and 18% on Se"}, {"frequency_cm-1": 99, "part_pm_per_V": 0.07, "kinetic_energy": "64% on Se, 23% on Zn and 13% on Mg"}, {"frequency_cm-1": 91, "part_pm_per_V": 0.06, "kinetic_energy": "51% on Se, 32% on Zn and 17% on Mg"}]}, "r_pm_per_V": {"r41": -1.38, "r63": -1.34}, "electrons_parts_pm_per_V": {"r41": -1.46, "r63": -1.48}, "ions_parts_pm_per_V": {"r41": 0.08, "r63": 0.14}, "refractive_indices_for_light_polarised": {"across c": 2.27, "along c": 2.286}}, "ground_state": {"method": "r²SCAN+rVV10", "program": "dft", "energy_above_hull_meV_per_atom": 25, "magnetic_order": "none"}, "notes_on_the_results": {"notes": ["The electrons' response keeps r²SCAN's own gap, which is about 2.6 eV on its k-mesh, though a mesh can miss the band edges. The cell is clamped, as above its acoustic resonances, so the part that a piezoelectric strain adds is left out.", "The product n³r is largest for about the same light and field as r.", "The ratio of n³r to the clamped permittivity along the field is largest for about the same light and field as r."]}, "run_times": {"this_property": ["r²SCAN DFPT Raman tensors and χ⁽²⁾ with their ground state (8 atoms, 4×4×4 k-mesh, 6×6×6 k-mesh for the density and further k-points of its own for the field's response): 82 s on 16 vCPUs (AMD EPYC).", "r²SCAN+rVV10 finite-difference Γ-point phonons with their ground state (8 atoms, 75 k-points): 30 s on 16 vCPUs (AMD EPYC).", "r²SCAN DFPT permittivity and Born charges with their ground state (8 atoms, 75 k-points, further k-points of its own for the field's response): 34 s on 4 vCPUs (AMD EPYC).", "Together these used 32 vCPU-minutes."]}}